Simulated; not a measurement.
{"formula": "Sr3Co2CmO8", "space_group": "Cm", "property": "band gap", "method": {"name": "HSE06, without phonons or spin–orbit coupling", "program": "dft"}, "notes": ["HSE06 exaggerates a metal's splitting of the spins, and can make a half-metal of one that really has no such gap, or no moments.", "The calculation keeps the crystal's symmetry, so it could miss a gap that needs orbitals or charges to order, or atoms to pair.", "The remaining notes are on the crystal's structure and ground state.", "Nearly all the compounds of Cm from which the hull is built are copies of like elements' compounds, so a missing competing phase is likelier than usual.", "r²SCAN+U can choose the wrong magnetic order, or give one to a crystal that really has none.", "With a U, an order of the d orbitals can distort a crystal far more than it really does."], "caution": "Some of these results are doubtful; see the notes after them.", "values": {"band_gap_eV": 0.0, "gap_of_one_spin_eV": 3.41, "sizes_of_the_largest_moments_within_atomic_spheres_μB": {"Cm": 6.46, "Co": 1.68, "O": 0.12}}, "structure": {"cell": {"a": 12.217, "b": 5.383, "c": 5.416, "beta": 90.1}, "sites": [["Sr", "2a", 0, 0, 0], ["Sr", "2a", 0.2123, 0, 0.5012], ["Sr", "2a", 0.4963, 0, 0.5061], ["Co", "2a", 0.3578, 0, 0.0011], ["Co", "2a", 0.8569, 0, 0.5023], ["Cm", "2a", 0.7192, 0, 0.0177], ["O", "2a", 0.0122, 0, 0.5126], ["O", "2a", 0.1987, 0, 0.0118], ["O", "2a", 0.5256, 0, 0.9928], ["O", "2a", 0.6966, 0, 0.4748], ["O", "4b", 0.3471, 0.2568, 0.7595], ["O", "4b", 0.3561, 0.2538, 0.247]], "relaxed_in": "r²SCAN+U (U = 2.3 eV on Co)", "starting_structure": "a guess, made by putting other elements into another crystal's structure, with its cell estimated from like compounds, by learned potentials and a fit to DFT's volumes"}, "ground_state": {"method": "r²SCAN+U", "program": "dft", "energy_above_hull_meV_per_atom": 19, "band_gap_eV": 0.0, "band_gap_with_spin_orbit_eV": 0.0, "magnetic_order": "ferromagnetic"}, "notes_on_the_results": {"notes": ["It is a half-metal in HSE06: the minority spin has a gap of 3.41 eV, with the Fermi level about 1.1 eV above the gap's lower edge.", "In r²SCAN+U it is a half-metal too.", "The remaining notes are on the crystal's structure and ground state.", "The crystal's relaxation began in space group Amm2 with 14 atoms in the primitive cell, and didn't keep that symmetry.", "One compound that might be among its lowest competing phases, Co₃Cm₄O₁₀ (structure by analogy, space group P2_1/c, with 68 atoms in its primitive cell), went uncalculated, so the energy above the hull may be too low.", "The crystal comes out as a metal with its U, which suits insulators: a U favours moments, and an order of charges or orbitals that would open a gap can be missed.", "Spin–orbit coupling takes the ground state's density of states at the Fermi level from 0.06 to 0.08 per eV per atom."], "on_the_method": {"known_error": "In our tests HSE06 and r²SCAN disagreed on which magnets are half-metals, as on Co₂MnSi and Co₂FeSi, and we have no test of one spin's gap against measurement."}}, "run_times": {"this_property": ["HSE06 single point with band energies, 4 runs (14 atoms, 90 k-points, bands at 9 k-points, spin-polarised): 7.9 to 58 min each on 16 vCPUs (Intel Xeon), summing to 2.2 h.", "PBEsol+U single point, 3 runs (14 atoms, 18 k-points, spin-polarised): 32 to 51 s each on 4 vCPUs (Intel Xeon), summing to 1.9 min.", "PBEsol+U search for the lowest filling of the orbitals (14 atoms, 18 k-points, spin-polarised, light settings): 6.1 min on 4 vCPUs (Intel Xeon).", "Together these used 36 vCPU-hours."]}}